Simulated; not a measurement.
{"reaction": "AlBr3(NMe3) → AlBr3 + NMe3", "what": "Loss of NMe3 from tribromo(trimethylamine)aluminium as a neutral molecule, in the gas", "ligands": {"NMe3": "trimethylamine"}, "about": "Each species is calculated as one uncharged molecule in vacuum, in its lowest form found, whatever its form in a real solid, liquid or vapour. Molecules are chosen to fill series, and some have never been made.", "series": ["Loss of NMe3 from MBr3(NMe3) as a neutral molecule, in the gas", "Loss of L from AlBr3L as a neutral molecule, in the gas", "Loss of NMe3 from Al(NMe3)Z3 as a neutral molecule, in the gas"], "method": {"program": "The DFT code, in Gaussian basis sets, with all electrons and scalar relativity (X2C).", "structures": "Shapes, conformers and spins were searched with the learned potential OrbMol-v2. The lowest few of each spin were then relaxed in PBE0-D3(BJ), which also gave the harmonic vibrations. That used x2c-TZVPPall on C and H, and the energies' basis on other atoms.", "energies": "Single points on those structures, each with a search for lower electronic states, in x2c-TZVPPall (quadruple zeta from K on) with added diffuse functions, and with no counterpoise correction. Open shells are unrestricted, and so is a singlet where that lowers it. Each species has the spin that is lowest in ωB97M-V, which is the main method. ωB97M(2) is a double hybrid.", "CCSD(T)": "On restricted Hartree–Fock orbitals, in x2c-TZVPPall, plus MP2's change on going to x2c-QZVPPall with added diffuse functions. Hf to Hg instead have cc-pwCVTZ-PP and cc-pwCVQZ-PP, with core potentials. The valence is correlated, with any shells just under it, and the rest is frozen. It isn't extrapolated to a complete basis.", "thermal_terms": "An ideal gas at 1 bar, of rigid rotors with PBE0-D3(BJ)'s unscaled harmonic vibrations. The entropy of modes under about 100 cm⁻¹ is damped by Grimme's formula. Only one conformer counts, so entropies and free energies of floppy molecules are rough. All the methods share these terms, and the spin–orbit shift.", "charges_and_bond_orders": "Intrinsic charges and spin populations come from the DFT code's own form of intrinsic atomic orbitals, and bond orders are Wiberg–Mayer indices in similar orbitals.", "spin_orbit_coupling": "Only degenerate radicals' first-order lowering is counted, from their PBE0 orbitals, or for a free atom from the DFT code's built-in PBE atom."}, "check_against_measurements": "On 25 measured binding enthalpies of neutral ligands (mostly CO on transition metals, and amines and ethers on group 13), ωB97M-V is off by a mean of 13 kJ/mol (12%), and misses the marks that were set beforehand. Its changes between like molecules are 52% off, and 23 of the 27 clear ones have the right sign. The other methods' mean errors are PBE0-D3(BJ) 14% (a miss), r²SCAN-D4 17% (a miss), ωB97M(2) 27% (a miss), CCSD(T) 9.9% on 18. CCSD(T)'s leaves out 2 cases with a free Cu atom or opposed spins, withheld by a rule made after this check showed that such values can be far off.", "check_of_the_search": "Of 139 random reactions that were searched again, with 2.5 times the effort and other random starts, 0 of 263 species and 2 of 32 saddles came out over 4 kJ/mol lower. The largest fall in a barrier was 41 kJ/mol (13%). The reaction enthalpies moved by a mean of 0.1 kJ/mol (0.04%). That leaves out 1 whose repeat hadn't ended.", "products_less_reactants": {"enthalpy_at_298_K_kJ_per_mol": {"ωB97M-V": 178.8, "PBE0-D3(BJ)": 175.5, "r²SCAN-D4": 171.2, "ωB97M(2)": 180.5, "CCSD(T)": 183.0}, "agreement": "The 5 values agree on its sign. They span 12 kJ/mol, or 7% of ωB97M-V's.", "its_parts_kJ_per_mol": {"ωB97M-V electronic energy": 189.0, "spin–orbit shift": 0.0, "PBE0-D3(BJ) zero-point energy": -10.6, "heating to 298 K": 0.3}, "PBE0-D3(BJ)_entropy_at_298_K_J_per_mol_K": 177, "ωB97M-V_Gibbs_energy_at_1_bar_kJ_per_mol": {"298 K": 126, "500 K": 89, "700 K": 53}, "D3(BJ)_dispersion's_part_of_PBE0's_value_kJ_per_mol": 26.8}, "the_broken_bond_in_PBE0-D3(BJ)": {"ligand": "NMe3", "distances_Å": {"Al–N": 2.013}, "bond_order": 0.42, "relaxed_force_constant_N_per_m": 142, "ligand's_intrinsic_charge_e": 0.29, "ligand's_Bader_charge_e": 0.02, "electronic_energy_to_part_the_unrelaxed_fragments_kJ_per_mol": 234, "their_relaxation_afterwards_kJ_per_mol": {"the rest": -41, "the ligand": -7}}, "ceilings_on_the_rate": {"method": "A rough ceiling, as no path was searched: the equilibrium constant, times the rate at which the two products would rejoin if every collision of hard spheres 5 Å across did so, and at most kT/h. A barrier to rejoining, a change of spin or the need to line up makes the real rate lower, perhaps by powers of ten. It's the forward rate alone, in the high-pressure limit, so a small molecule at a reactor's pressure can be far slower, and a surface far faster. The rates aren't checked against measurements, and an error of 10 kJ/mol changes one 8-fold at 300 °C. The methods share their entropies, whose error can be tenfold too, and isn't in the spread.", "200 °C": {"log10_of_the_rate_per_s": {"ωB97M-V": -0.6, "PBE0-D3(BJ)": -0.3, "r²SCAN-D4": 0.2, "ωB97M(2)": -0.8, "CCSD(T)": -1.1}, "spread_across_methods_in_powers_of_ten": 1.3, "in_ωB97M-V": {"set_by": "the products' parting", "ΔH_kJ_per_mol": 176, "log10_of_the_prefactor_of_exp(−ΔH/RT)_per_s": 18.8}}, "300 °C": {"log10_of_the_rate_per_s": {"ωB97M-V": 2.8, "PBE0-D3(BJ)": 3.1, "r²SCAN-D4": 3.5, "ωB97M(2)": 2.6, "CCSD(T)": 2.4}, "spread_across_methods_in_powers_of_ten": 1.1, "in_ωB97M-V": {"set_by": "the products' parting", "ΔH_kJ_per_mol": 175, "log10_of_the_prefactor_of_exp(−ΔH/RT)_per_s": 18.7}}, "400 °C": {"log10_of_the_rate_per_s": {"ωB97M-V": 5.2, "PBE0-D3(BJ)": 5.4, "r²SCAN-D4": 5.8, "ωB97M(2)": 5.1, "CCSD(T)": 4.9}, "spread_across_methods_in_powers_of_ten": 0.9, "in_ωB97M-V": {"set_by": "the products' parting", "ΔH_kJ_per_mol": 173, "log10_of_the_prefactor_of_exp(−ΔH/RT)_per_s": 18.6}}}, "species": [{"species": "AlBr3(NMe3)", "name": "tribromo(trimethylamine)aluminium", "formula": "C3H9AlBr3N", "spin": "singlet", "starts_relaxed": {"by the learned potential": 32, "by DFT, until clearly higher": 1}, "in_PBE0-D3(BJ)": {"bonds_to_the_centre": [{"ligand": "Br", "count": 3, "distances_Å": {"Al–Br": 2.279}, "bond_order": 0.89, "relaxed_force_constant_N_per_m": 183, "ligand's_intrinsic_charge_e": -0.35}, {"ligand": "NMe3", "count": 1, "distances_Å": {"Al–N": 2.013}, "bond_order": 0.42, "relaxed_force_constant_N_per_m": 142, "ligand's_intrinsic_charge_e": 0.29}], "angles_degrees": {"Br–Al–Br": [114, 115], "Br–Al–N": [104]}, "centre's_charge_e": {"intrinsic": 0.78, "Bader": 2.37}, "dipole_moment_D": 6.58, "highest_filled_level_eV": -7.76, "orbital_gap_eV": 7.18, "zero_point_energy_kJ_per_mol": 336.1, "entropy_at_298_K_J_per_mol_K": 456, "strongest_harmonic_infrared_bands_[cm⁻¹,km/mol]": [[464, 229], [850, 45], [1030, 49], [1519, 49], [3052, 72]], "atoms_Å": "Al 0.000 0.000 0.000; Br 1.774 -0.303 -1.399; Br -1.136 -1.907 0.517; Br 0.426 1.356 1.782; C -1.679 0.284 -2.308; N -1.310 1.056 -1.105; C -0.697 2.334 -1.515; C -2.523 1.330 -0.311; H -2.130 -0.659 -2.006; H -0.783 0.081 -2.893; H -2.389 0.860 -2.907; H -1.410 2.906 -2.115; H 0.198 2.133 -2.101; H -0.423 2.903 -0.628; H -2.974 0.387 -0.007; H -3.233 1.902 -0.914; H -2.251 1.899 0.577"}}, {"species": "AlBr3", "name": "aluminium tribromide", "formula": "AlBr3", "spin": "singlet", "starts_relaxed": {"by the learned potential": 16, "by DFT, until clearly higher": 3}, "in_PBE0-D3(BJ)": {"bonds_to_the_centre": [{"ligand": "Br", "count": 3, "distances_Å": {"Al–Br": 2.225}, "bond_order": 1.03, "relaxed_force_constant_N_per_m": 229, "ligand's_intrinsic_charge_e": -0.27}], "angles_degrees": {"Br–Al–Br": [120]}, "centre's_charge_e": {"intrinsic": 0.82, "Bader": 2.31}, "dipole_moment_D": 0.0, "highest_filled_level_eV": -8.61, "orbital_gap_eV": 6.89, "zero_point_energy_kJ_per_mol": 9.5, "entropy_at_298_K_J_per_mol_K": 345, "strongest_harmonic_infrared_bands_[cm⁻¹,km/mol]": [[170, 15], [507, 283]], "atoms_Å": "Al 0.000 0.000 0.000; Br 0.593 -1.362 -1.656; Br -0.031 2.201 -0.326; Br -0.561 -0.838 1.983"}}, {"species": "NMe3", "name": "trimethylamine", "formula": "C3H9N", "smiles": "CN(C)C", "spin": "singlet"}], "run_times": ["search over shapes, conformers and spins, with the learned potential OrbMol-v2, 3 runs (4 to 17 atoms): 18 to 106 s each on 4 vCPUs (AMD EPYC).", "PBE0-D3(BJ) relaxations and vibrations, in the DFT code (17 atoms): 337 s on 8 vCPUs (AMD EPYC).", "single points in four functionals, with PBE0's charges and bond orders, in the DFT code (17 atoms): 140 s on 8 vCPUs (AMD EPYC).", "PBE0-D3(BJ) relaxations and vibrations, in the DFT code, 2 runs (4 to 13 atoms): 19 to 179 s each on 4 vCPUs (AMD EPYC).", "single points in four functionals, with PBE0's charges and bond orders, in the DFT code, 2 runs (4 to 13 atoms): 35 to 40 s each on 4 vCPUs (AMD EPYC).", "CCSD(T) in a triple-zeta basis, and MP2 in a quadruple-zeta one, in the DFT code (17 atoms): 24 s on one H100.", "CCSD(T) in a triple-zeta basis, and MP2 in a quadruple-zeta one, in the DFT code, 2 runs (4 to 13 atoms): 22 to 26 s each on 8 vCPUs (AMD EPYC).", "PBE0-D3(BJ) single points of the two unrelaxed fragments, in the DFT code (4 atoms): 8 s on 8 vCPUs (AMD EPYC)."]}